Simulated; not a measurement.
{"formula": "ZrTaSe4", "space_group": "C2/m", "property": "relaxed structure and formation energy", "method": {"name": "r²SCAN+rVV10", "program": "dft", "known_error": "On layered crystals in our tests, it missed measured formation enthalpies by 0.08 eV per atom and volumes by 1.9% on average. Its competing phases and elements may have used any of our builds. Put on one zero, their energies agreed within 0.13 meV per atom in nine of ten, but about one magnetic run in fifty ended in another state."}, "notes": ["A learned potential took the relaxation's first steps, and DFT finished it. No distortion of lower symmetry was looked for, except any that an order of spins or orbitals brings, so the crystal may be unstable against one.", "The values with spin–orbit coupling rest on a further run, with no atom moved. All the others leave it out.", "The hull is built from a list of measured and predicted phases of these elements, in the same method. Most of those were relaxed by a learned potential and then loosely by DFT, which in a few left the potential's cell as it was.", "In our tests the cohesive energies of 22 transition metals missed by 0.4 eV per atom on average, and a compound carries its elements' errors in proportion.", "The states at the Fermi level are averaged over about 0.1 eV.", "A label such as Se1 counts that element's sites, in the structure's order.", "The formation energy is relative to ω-Zr (lower in r²SCAN+rVV10 than its usual form), bcc Ta and trigonal Se.", "Our list of phases has no other structure of this formula, so none was compared."], "values": {"formation_energy_eV_per_atom": -1.215, "energy_above_hull_meV_per_atom": 39, "cohesive_energy_eV_per_atom": 5.4, "band_gap_eV": 0.0, "states_at_fermi_level_per_eV_per_atom": 0.35, "unenhanced_sommerfeld_coefficient_mJ_per_K2_per_mol_of_atoms": 0.83, "density_g_per_cm3": 6.87, "volume_Å3_per_atom": 23.68, "magnetic_order": "none", "formation_energy_with_spin_orbit_eV_per_atom": -1.213, "band_gap_with_spin_orbit_eV": 0.0, "states_at_fermi_level_with_spin_orbit_per_eV_per_atom": 0.36, "dimensions_of_bonding": 2, "is_polar": false, "nearest_neighbours_Å": {"Ta–Se": 2.6, "Zr–Se": 2.67}, "neighbours": {"Zr": "6 Se (4 at 2.67 and 2 at 2.68 Å), 2 Zr at 3.62 Å and 4 Ta at 3.63 Å [ZrSe₆ octahedron, angles 85 to 95°]", "Ta": "6 Se (2 at 2.60 and 4 at 2.61 Å) [TaSe₆ octahedron, angles 85 to 95°]", "Se1": "2 Ta at 2.61 Å and 1 Zr at 2.68 Å", "Se2": "1 Ta at 2.60 Å and 2 Zr at 2.67 Å"}, "shortest_distances_of_other_pairs_Å": {"Ta–Ta": 3.62}, "lowest_mixture_of_other_formulas": [{"formula": "TaSe2", "space_group": "P6_3/mmc", "share_of_atoms": 0.5, "formation_energy_eV_per_atom": -0.938, "structure_is_from": "the Materials Project"}, {"formula": "ZrSe2", "space_group": "P-3m1", "share_of_atoms": 0.5, "formation_energy_eV_per_atom": -1.57, "structure_is_from": "the Materials Project"}], "energy_above_that_mixture_meV_per_atom": 39}, "structure": {"cell": {"a": 14.01, "b": 3.617, "c": 6.3, "beta": 117.11}, "sites": [["Zr", "2a", 0, 0, 0], ["Ta", "2d", 0, 0.5, 0.5], ["Se", "4i", 0.1282, 0, 0.4715], ["Se", "4i", 0.3702, 0, 0.046]], "relaxed_in": "r²SCAN+rVV10", "before_relaxation": {"source": "a calculated one from the Alexandria database", "space_group": "C2/m", "cell": {"a": 14.771, "b": 3.632, "c": 6.314, "beta": 115.13}, "sites": [["Zr", "2a", 0, 0, 0], ["Ta", "2d", 0, 0.5, 0.5], ["Se", "4i", 0.1213, 0, 0.4633], ["Se", "4i", 0.3769, 0, 0.0546]]}}, "notes_on_the_results": {"notes": ["Through its 6 Se, Zr shares edges with 2 Zr and 4 Ta. Through its 6 Se, Ta shares edges with 4 Zr and 2 Ta.", "The strongest bonds, judged by their lengths, form layers, and the shortest contact between those is Se–Se at 3.63 Å.", "No lower state came from starting with parallel or opposed spins. The first, coarse run had moments, which died in the relaxation."]}, "run_times": {"relaxation_and_ground_state": ["The learned potential PET-MAD, first guess at the structure, which DFT may not use (6 atoms): 10 s on 4 vCPUs (Intel Xeon).", "r²SCAN+rVV10 single point, 5 runs (6 atoms): from 9 s (270 k-points, light settings) to 11 s (288 k-points, light settings) on 4 vCPUs (AMD EPYC), summing to 51 s.", "r²SCAN+rVV10 single point, 7 runs (spin-polarised, light settings): from 6 s (6 atoms, 240 k-points) to 16 s (12 atoms, 144 k-points) on 16 vCPUs (AMD EPYC), summing to 74 s.", "r²SCAN+rVV10 relaxation, 3 runs (6 atoms): from 14 s (648 k-points, 5 steps) to 18 s (240 k-points, spin-polarised, 7 steps) on 16 vCPUs (AMD EPYC), summing to 48 s.", "r²SCAN+rVV10 single point with band energies (6 atoms, 384 k-points, bands at 414 k-points): 11 s on 16 vCPUs (AMD EPYC).", "r²SCAN+rVV10 single point with density of states (6 atoms, 135 k-points, 1,080-point k-mesh for the density of states): 10 s on 16 vCPUs (AMD EPYC).", "r²SCAN+rVV10+SOC single point with density of states (6 atoms, 135 k-points, 1,080-point k-mesh for the density of states): 24 s on 16 vCPUs (AMD EPYC).", "Together these used 49 vCPU-minutes."]}}